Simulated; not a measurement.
{"formula": "CsCl", "space_group": "Fm-3m", "property": "spin–orbit splittings at the band edges", "method": {"name": "r²SCAN with spin–orbit coupling", "program": "dft", "known_error": "In our tests on 11 semiconductors with no atom heavier than tellurium, r²SCAN's split-off energies were typically 5% under the measured ones (in Carrier and Wei, arXiv:cond-mat/0403409), while its gaps are usually too narrow, and its spin splittings have had only one test against measurement (Sakano et al., arXiv:1205.3005)."}, "notes": ["The bands, and so the gap, were made self-consistent with spin–orbit coupling, with no atom moved.", "The crystal has an inversion, which with time reversal keeps every level twofold, so no band's spins are split.", "The remaining notes are on the crystal's structure and ground state.", "A real form can lie above another if it is made at high pressure or temperature. DFT can also misrank two forms, as r²SCAN puts rutile above anatase, and hcp Co above bcc.", "The gap of a halide in r²SCAN+rVV10 is typically 25 to 35% too narrow, by our tests."], "structure": {"cell": {"a": 6.923}, "sites": [["Cs", "4a", 0, 0, 0], ["Cl", "4b", 0.5, 0.5, 0.5]], "relaxed_in": "r²SCAN+rVV10", "starting_structure": "a calculated one from the Materials Project"}, "values": {"r²SCAN_gap_without_the_coupling_eV": 5.57, "r²SCAN_gap_with_the_coupling_eV": 5.51, "valence_top_at": "X", "conduction_bottom_at": "Γ", "valence_spin_splitting_meV": 0, "valence_spin_splitting_coefficient_α_eV_Å": 0, "conduction_spin_splitting_meV": 0, "conduction_spin_splitting_coefficient_α_eV_Å": 0}, "measured": ["Measured on CsCl (Pm-3m): band gap 8.3 eV."], "ground_state": {"method": "r²SCAN+rVV10", "program": "dft", "energy_above_hull_meV_per_atom": 39, "magnetic_order": "none"}, "notes_on_the_results": {"notes": ["Without the coupling, the valence edge at X has three levels within 12 meV. With it, the second pair of levels there lies 55 meV lower than the first, and the third 160 meV lower. The closest fit to one threefold level has a split-off energy of 132 meV. That doesn't count as a value, since the fit misses one of the levels by 23 meV.", "Without the coupling, the conduction edge isn't a threefold level that lies clear of the other bands, so it gets no split-off energy.", "The remaining notes are on the crystal's structure and ground state.", "The crystal lies 39 meV per atom above another structure of this formula, a measured one (COD 9008789) in space group Pm-3m."]}, "run_times": {"this_property": ["r²SCAN single point, 2 runs (2 atoms): 4 s (5×5×5 k-mesh) and 4 s (8×8×8 k-mesh) on 4 vCPUs (AMD EPYC).", "r²SCAN single point with band energies, 2 runs (2 atoms, 5×5×5 k-mesh): 5 s (bands at 47 k-points) and 5 s (bands at 12 k-points) on 4 vCPUs (AMD EPYC).", "r²SCAN+SOC single point with band energies (2 atoms, 5×5×5 k-mesh, with a search for the band edges over many further k-points): 6 s on 4 vCPUs (AMD EPYC).", "Together these used 96 vCPU-seconds."]}}